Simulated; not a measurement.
{"what": "The passage of one Sn atom through graphene with a four-atom hole (one C and its three neighbours) whose 6 rim atoms each carry one H.", "series": ["Metals through graphene with a four-atom hole (one C and its three neighbours) whose 6 rim atoms each carry one H (the metal changes)", "Sn through openings in graphene (the opening changes)"], "method": "Plane-wave PAW DFT in our DFT code, with a smooth cutoff about 510 eV, Gaussian smearing of 0.05 eV, a dipole correction and a search for lower electronic states at each minimum and top. Structures, and every value that names no other method, are from r²SCAN+rVV10 on a shifted 2×2 k-mesh, at its own lattice constant. The values of HSE06+rVV10, rev-vdW-DF2, RPBE are single points at those structures, and not their own minima or saddles. HSE06's rVV10 has our DFT code's own fitted damping. RPBE has no dispersion. Each value under energies includes the change that r²SCAN+rVV10 gave on a shifted 4×4 k-mesh. The periodic cell is neutral, with one guest, and the sheet free-standing, with no substrate, metal film or field. Energies are static, with no zero-point or thermal terms, and with collinear spin and no spin–orbit coupling.", "search": "The learned potential PET-MAD-S 1.6 proposed the structures: it dropped the atom on up to ten spots of each face (or of one, where they're alike) and put it at 16 random places in the sheet, all within 3.0 Å of the defect's middle, and relaxed 3 ways through, of which 1 had its minima relaxed in DFT. The minima and tops given here were then relaxed in r²SCAN+rVV10, with every atom free and the cell fixed, the tops by a climbing elastic band. The atom was also dropped into the widest channel in r²SCAN+rVV10 itself. The path is the lowest over all those hops, which may be joined through copies by symmetry. Hops that looked far lower than the highest weren't climbed. No path was tried on which the atom stays behind in place of one of the sheet's, so a lower route may exist. The landings and the path were chosen on the coarser k-mesh. In choosing the deepest minimum, one more within 0.15 eV of the lowest was also compared on the finer one.", "lab_check": "The barriers are unchecked, as we found no measured one for a metal's passage through a known opening. Against related measurements, mostly on supported sheets or bulk crystals, r²SCAN+rVV10 missed two of our marks. Taking a top under the free atom's energy plus 0.3 eV as passable, it gave 4 of 5 reported outcomes (3 of them inferred with DFT's help), but not the only one that was blocked, Au at bilayer silica. For K on graphene it gave a binding 46% (0.46 eV) stronger, and a height just over 7% lower, than those on graphite, against marks of 25% and 7%. It met our marks on 6 bond lengths in graphene's holes (1.2% off on average; 4 are EXAFS fits of N-doped carbon powders) and on adatoms' sites and magnetism (5 of 6 right, but not Co's site).", "known_errors": "The search can miss a lower path or minimum. A second one, with other random starts and twice the effort, moved 5 of 58 random cases' barriers by over 0.1 eV: one down by 0.4 eV (53%), and four up by 8 to 14%. Another learned potential led DFT to a barrier over 0.1 eV lower in 2 of 27 (by 4 to 5%), and to such a deeper minimum in 1 of 28 (by 7% of its binding). Cells about twice as large moved 10 barriers by 0.05 eV on average (1.5% of their mean, but 45% of the smallest), and their binding energies by up to 7%, though the cases that depend most on the k-mesh weren't among them. In 4 cases VASP, on the same structures, differed by up to 0.02 eV in the barrier (at most 8%) and up to 0.13 eV in the binding energy (29% of that one).", "definitions": "A minimum counts if the guest has pulled none of the sheet's atoms from its place and lies within 3.8 Å of the defect's axis, or else only where no other was found. A landing is the lowest such one that an atom dropped from that side relaxed into, which can lie within the sheet, or at which the proposed paths stopped at over 0.5 Å from the middle on that side, if the way from there has the same top. A barrier is the path's top over that landing, so it leaves out the energy to get away again afterwards. The binding energy is the free atom's and the empty sheet's, less that of the deepest minimum that counts, which needn't lie on the path. A height is over the sheet's middle plane, as that lies about the atom. The solid metal is β-Sn.", "empty_sheet": {"cell": "C68H6", "unstrained_lattice_constant_A": 2.455, "faces_are_alike": true, "widest_straight_channel_radius_to_the_nuclei_A": 1.66, "buckling_A": 1.85, "cell_moment_muB": {"r²SCAN+rVV10": 2.0, "HSE06+rVV10": 2.0, "rev-vdW-DF2": 2.0, "RPBE": 2.0}, "work_function_of_the_upper_face_eV": 4.23, "about": "This is the lowest form that was found from starts near the plain cut. One whose atoms have hopped to other sites could be lower.", "largest_move_as_the_opening_relaxed_A": 1.59}, "free_atom_moment_muB": {"r²SCAN+rVV10": 2.0, "HSE06+rVV10": 2.0, "rev-vdW-DF2": 2.0, "RPBE": 2.0}, "energies": {"barrier_from_above_eV": {"r²SCAN+rVV10": 1.52, "HSE06+rVV10": 1.53, "rev-vdW-DF2": 1.42, "RPBE": 1.35}, "binding_energy_eV": {"r²SCAN+rVV10": 1.53, "HSE06+rVV10": 1.7, "rev-vdW-DF2": 1.73, "RPBE": 0.95}, "top_over_the_free_atom_eV": {"r²SCAN+rVV10": -0.01, "HSE06+rVV10": -0.17, "rev-vdW-DF2": -0.31, "RPBE": 0.4}, "deepest_minimum_over_the_solid_metal_eV": {"r²SCAN+rVV10": 1.86}, "top_over_the_solid_metal_eV": {"r²SCAN+rVV10": 3.38}, "deepest_minimum_over_an_adatom_on_the_perfect_sheet_eV": {"r²SCAN+rVV10": -1.07, "HSE06+rVV10": -1.24, "rev-vdW-DF2": -1.26, "RPBE": -0.98}, "top_over_an_adatom_on_the_perfect_sheet_eV": {"r²SCAN+rVV10": 0.45, "HSE06+rVV10": 0.29, "rev-vdW-DF2": 0.16, "RPBE": 0.38}}, "agreement": {"barrier_from_above": "The 4 functionals span 0.18 eV (12% of r²SCAN+rVV10's value), and agree on the sign.", "binding_energy": "The 4 functionals span 0.78 eV (51% of r²SCAN+rVV10's value), and agree on the sign.", "top_over_the_free_atom": "The 4 functionals span 0.71 eV, and differ in sign."}, "rates": {"about": "log₁₀ of the passages a second of an atom at the upper landing, by Arrhenius's law with an assumed, and not calculated, attempt frequency of 10¹³ per second. It leaves out getting away on the far side, and the atom's leaving by easier ways.", "at_100_C": {"r²SCAN+rVV10": -7.5, "HSE06+rVV10": -7.7, "rev-vdW-DF2": -6.2, "RPBE": -5.2, "spread_in_decades": 2.4}, "at_400_C": {"r²SCAN+rVV10": 1.6, "HSE06+rVV10": 1.5, "rev-vdW-DF2": 2.4, "RPBE": 2.9, "spread_in_decades": 1.3}}, "landing_from_above": {"height_A": 1.67, "nearest_neighbours_A": {"C": [2.3, 2.31]}, "guest_hirshfeld_moment_muB": 0.0, "guest_bader_charge_e": 0.95, "largest_move_of_a_sheet_atom_A": 1.78, "cell_moment_muB": {"r²SCAN+rVV10": 0.0, "HSE06+rVV10": 0.0, "rev-vdW-DF2": 0.0, "RPBE": 0.0}, "work_function_of_the_upper_face_eV": 3.92}, "top_of_the_path": {"height_A": -0.19, "nearest_neighbours_A": {"C": [2.21, 2.22]}, "guest_hirshfeld_moment_muB": 0.0, "guest_bader_charge_e": 0.97, "largest_move_of_a_sheet_atom_A": 1.54, "cell_moment_muB": {"r²SCAN+rVV10": 0.0, "HSE06+rVV10": 0.0, "rev-vdW-DF2": 0.0, "RPBE": 0.0}, "work_function_of_the_upper_face_eV": 4.15, "energy_of_bending_the_sheet_alone_eV": 3.06}, "path": {"about": "From above to below, in r²SCAN+rVV10, without the finer mesh. Energies count from the landing from above, and the images' include the smearing's entropy.", "steps": [{"minimum_eV": 0.0, "height_A": 1.67, "nearest_neighbours_A": {"C": [2.3, 2.31]}}, {"hop": "climbed", "top_eV": 1.11, "images_height_A": [1.67, 1.78, 1.97, 1.94, 1.77, 1.75, 1.94], "images_eV": [0.0, 0.19, 0.33, 0.47, 1.11, 0.64, 0.55], "images_cell_moment_muB": [0.0, 0.0, 0.0, 0.0, 0.0, 0.0, 0.0]}, {"minimum_eV": 0.55, "height_A": 1.94, "nearest_neighbours_A": {"C": [2.24, 2.33]}}, {"hop": "climbed", "top_eV": 1.57, "images_height_A": [1.94, 1.74, 1.06, -0.19, -1.35, -1.89, -1.94], "images_eV": [0.55, 0.67, 1.11, 1.57, 1.12, 0.68, 0.56], "images_cell_moment_muB": [0.0, 0.0, 0.0, 0.0, 0.0, 0.0, 0.0]}, {"minimum_eV": 0.55, "height_A": -1.94, "nearest_neighbours_A": {"C": [2.24, 2.33]}}, {"hop": "a copy of another by symmetry", "top_eV": 1.11, "images_height_A": [-1.94, -1.75, -1.77, -1.94, -1.97, -1.78, -1.67], "images_eV": [0.55, 0.64, 1.11, 0.47, 0.33, 0.19, 0.0], "images_cell_moment_muB": [0.0, 0.0, 0.0, 0.0, 0.0, 0.0, 0.0]}, {"minimum_eV": 0.0, "height_A": -1.67, "nearest_neighbours_A": {"C": [2.3, 2.31]}}], "crosses_this_far_from_the_axis_A": 0.8}, "structures": {"about": "Cartesian positions in Å, from r²SCAN+rVV10, of the guest and of 24 of the sheet's atoms about its way.", "cell": [[14.728, 0.0, 0.0], [-7.364, 12.755, 0.0], [0.0, 0.0, 14.0]], "empty": ["C -1.37 2.21 0.92", "C -1.26 3.55 0.54", "C 1.23 -2.29 -0.92", "C 2.45 -2.87 -0.54", "C 2.52 0.05 -0.02", "C 3.68 -0.70 -0.20", "C 1.30 2.16 0.02", "C 2.51 1.45 0.00", "C 1.24 3.54 0.20", "C -3.67 -0.69 0.25", "C -3.65 -2.11 0.00", "C -2.43 -2.83 -0.25", "C -2.55 0.05 0.67", "C -3.72 2.15 0.33", "C -2.54 1.46 0.68", "C 0.00 -4.30 -0.33", "C -1.23 -2.23 -0.67", "C -0.01 -2.93 -0.68", "H -1.23 -1.19 -0.97", "H -1.65 -0.47 0.97", "H -0.54 1.70 1.38", "H 0.41 1.59 -0.18", "H 1.58 -0.44 0.17", "H 1.20 -1.31 -1.38"], "landing_from_above": ["Sn 1.74 -1.02 1.09", "C -1.31 2.18 0.72", "C -1.24 3.53 0.40", "C 1.17 -2.26 -0.77", "C 2.46 -2.90 -0.56", "C 2.54 0.12 -0.75", "C 3.74 -0.68 -0.55", "C 1.33 2.23 -0.46", "C 2.52 1.53 -0.45", "C 1.24 3.56 -0.04", "C -3.67 -0.69 0.37", "C -3.67 -2.12 0.16", "C -2.46 -2.85 -0.07", "C -2.54 0.05 0.71", "C -3.72 2.15 0.38", "C -2.51 1.45 0.64", "C -0.02 -4.31 -0.13", "C -1.26 -2.26 -0.50", "C -0.07 -2.95 -0.48", "H -1.26 -1.23 -0.82", "H -1.63 -0.46 0.97", "H -0.42 1.64 0.99", "H 0.44 1.71 -0.79", "H 1.87 -0.14 -1.56", "H 1.07 -1.55 -1.57"], "top_of_the_path": ["Sn -0.69 -0.40 -0.27", "C -1.30 2.20 0.83", "C -1.22 3.58 0.49", "C 1.20 -2.39 -1.12", "C 2.46 -2.89 -0.69", "C 2.61 0.18 -0.75", "C 3.71 -0.65 -0.54", "C 1.36 2.27 -0.41", "C 2.56 1.54 -0.42", "C 1.27 3.58 0.06", "C -3.67 -0.72 0.35", "C -3.65 -2.11 0.04", "C -2.48 -2.88 -0.29", "C -2.50 -0.02 0.95", "C -3.69 2.15 0.49", "C -2.48 1.47 0.79", "C 0.00 -4.30 -0.27", "C -1.34 -2.35 -1.06", "C -0.02 -3.02 -0.85", "H -1.61 -2.15 -2.10", "H -2.31 -0.38 1.96", "H -0.39 1.72 1.15", "H 0.47 1.79 -0.77", "H 1.70 -0.21 -1.14", "H 1.18 -1.55 -1.79"]}, "run_times": ["relaxation with r²SCAN+rVV10 in our DFT code (2 atoms): 4 s on 8 vCPUs (AMD EPYC).", "starting structures, relaxed by the learned potential PET-MAD-S 1.6 (74 atoms): 132 s on 4 vCPUs (AMD EPYC).", "r²SCAN+rVV10 relaxations in our DFT code, with searches for lower electronic states, 18 runs (74 to 75 atoms): 129 to 642 s each on 16 vCPUs (AMD EPYC, Intel Xeon).", "a search for resting places and paths, by the learned potential PET-MAD-S 1.6 (75 atoms): 491 s on 8 vCPUs (AMD EPYC).", "r²SCAN+rVV10 climbing elastic band in our DFT code, with a search for lower electronic states at its top, 2 runs (75 atoms): 791 to 1,156 s each on 16 vCPUs (AMD EPYC).", "single points in our DFT code, with searches for lower electronic states, by r²SCAN+rVV10, rev-vdW-DF2, RPBE, 5 runs (1 to 75 atoms): 242 to 592 s each on 16 vCPUs (AMD EPYC, Intel Xeon, Intel Xeon Platinum 8259CL).", "HSE06+rVV10 single point in our DFT code, started from r²SCAN+rVV10's, with searches for lower electronic states, 4 runs (1 to 75 atoms): 26 to 47 s each on one H200.", "single points in our DFT code, with searches for lower electronic states, by r²SCAN+rVV10 (74 atoms): 108 s on 16 vCPUs (AMD EPYC).", "r²SCAN+rVV10 relaxation of the solid metal in our DFT code (2 atoms): 38 s on 8 vCPUs (AMD EPYC)."]}